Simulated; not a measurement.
{"formula": "Cd0.375Zn0.625GeAs2", "space_group": "I-42d", "property": "random alloy", "of": {"alloy": "Cd1-xZnxGeAs2", "x": 0.625}, "method": {"name": "r²SCAN+rVV10 on a special quasirandom cell of 96 atoms, at 0 K and without the entropy of mixing; the gap is HSE06's without spin–orbit coupling, self-consistent on one k-point, plus what a dense mesh adds in the end members, and with degenerate band edges averaged", "program": "The DFT code, and icet 4.0 for the arrangement", "known_error": "In our tests on 14 alloys of tetrahedral semiconductors, the gap (with spin–orbit coupling, where that was calculated) was on average 0.2 eV narrower than the measured one (mostly at low temperature); outside the nitrides the bowing was on average 0.1 eV off, and usually too small; and six alloys' interaction parameters lay on average 0.03 eV from those fitted to phase diagrams, usually above."}, "notes": ["The distances are means over each shared site's 4 nearest atoms."], "structure": {"cell": {"a": 5.757, "c": 11.222}, "sites": [[{"Cd": 0.375, "Zn": 0.625}, "4a", 0, 0, 0], ["Ge", "4b", 0, 0, 0.5], ["As", "8d", 0.2612, 0.25, 0.125]], "relaxed_in": "r²SCAN+rVV10", "starting_structure": "one between the relaxed CdGeAs2 and ZnGeAs2, both begun in the structure of CdGeAs2, which is a calculated one from the Materials Project"}, "values": {"band_gap_eV": 0.85, "band_gap_with_spin_orbit_eV": null, "gap_type": "direct", "valence_top_at": "Γ", "conduction_bottom_at": "Γ", "bowing_at_this_x_eV": 0.19, "end_members_gaps_in_this_structure_eV": {"CdGeAs2": 0.52, "ZnGeAs2": 1.12}, "mixing_energy_meV_per_atom": 7.7, "interaction_parameter_eV_per_shared_site": 0.131, "formation_energy_eV_per_atom": -0.177, "density_g_per_cm3": 5.46, "volume_Å3_per_atom": 23.25, "volume_above_vegards_law_percent": 0.0, "mean_nearest_neighbour_distances_Å": {"Cd–As": 2.6, "Zn–As": 2.46}}, "ground_state": {"method": "r²SCAN+rVV10", "program": "dft", "energy_above_hull_meV_per_atom": 8}, "notes_on_the_results": {"notes": ["The gap with spin–orbit coupling has no value, since an end member's gap in r²SCAN+rVV10 is too narrow for the coupling's change to be told. Taken as it stands, the coupling's change of −0.06 eV would give 0.79 eV.", "The structure is the supercell's average, in CdGeAs2's symmetry, and the atoms lie up to 0.17 Å from its sites. A learned potential took the relaxation's first steps, and DFT finished it.", "The formation energy is relative to hcp Cd, hcp Zn, diamond Ge and grey As."]}, "run_times": {"this_property": ["r²SCAN+rVV10 single point, 5 runs (8 atoms): from 4 s (75 k-points, light settings) to 9 s (256 k-points) on 4 vCPUs (AMD EPYC), summing to 35 s.", "r²SCAN+rVV10 relaxation (8 atoms, 200 k-points, 5 steps): 9 s on 16 vCPUs (AMD EPYC).", "r²SCAN+rVV10 single point with band energies, 3 runs (8 atoms, 147 k-points): from 8 s (bands at 3 k-points) to 13 s (bands at 70 k-points) on 4 vCPUs (AMD EPYC), summing to 30 s.", "The learned potential PET-MAD, first guess at the structure, which DFT may not use (8 atoms): 18 s on 4 vCPUs (AMD EPYC).", "r²SCAN+rVV10 single point, 7 runs (8 atoms): from 10 s (75 k-points, spin-polarised) to 14 s (96 k-points) on 4 vCPUs (AMD EPYC), summing to 82 s.", "r²SCAN+rVV10 relaxation, 3 runs (8 atoms): from 9 s (75 k-points, 2 steps) to 12 s (5×5×5 k-mesh, 5 steps) on 4 vCPUs (AMD EPYC), summing to 31 s.", "r²SCAN+rVV10 relaxation (96 atoms, 2×2×2 k-mesh, 4 steps): 2.1 min on 16 vCPUs (AMD EPYC).", "r²SCAN+rVV10 single point with band energies, 4 runs (8 atoms): from 8 s (12 k-points, bands at 4 k-points) to 16 s (147 k-points, bands at 70 k-points) on 4 vCPUs (AMD EPYC), summing to 43 s.", "r²SCAN+rVV10 single point with band energies (96 atoms, 1 k-point, bands at 1 k-point): 27 s on 16 vCPUs (AMD EPYC).", "The learned potential PET-MAD, relaxations of the shaken end members, with the choice of their supercell (96 atoms): 1.9 min on 4 vCPUs (AMD EPYC).", "HSE06 single point with band energies, 4 runs (8 atoms, bands at 4 k-points): from 20 s (12 k-points) to 31 s (75 k-points) on 16 vCPUs (AMD EPYC), summing to 94 s.", "icet and the learned potential PET-MAD, search for a special quasirandom structure, and its relaxation to start DFT from (96 atoms): 92 s on 4 vCPUs (AMD EPYC).", "r²SCAN+rVV10+SOC single point with band energies, 2 runs (8 atoms, 12 k-points, bands at 4 k-points): 19 to 23 s each on 4 vCPUs (AMD EPYC).", "HSE06 single point with unfolded bands (96 atoms, 1 k-point, bands at 1 k-point): 20 min on 32 vCPUs (AMD EPYC).", "Together these used 12 vCPU-hours.", "Its runs, timed or not, include those on its pure end members."]}}